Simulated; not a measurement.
{"formula": "Fe5Al2Si", "space_group": "I4/mmm", "property": "surface energy and work function", "of": {"face": "(1 0 1)", "terminations": ["half a plane of Fe, with Si at 0.45 Å beneath it as cut", "half a plane of Fe, with Al at 0.54 Å, Fe at 1.06 Å and Fe at 1.51 Å beneath it as cut"]}, "method": {"name": "r²SCAN on a slab", "program": "dft", "known_error": "In our r²SCAN tests on four faces of Fe and Ni, work functions were 0.25 to 1.0 eV too low, and Fe's mean surface energy matched measurement; other magnets' are untested."}, "notes": ["The slab was started in the crystal's magnetic order, and no other was tried at the face.", "The surface stress is rough: in our test on one face of a metal, it went from 0.8 to 1.9 N/m with the mesh and the thickness.", "The moments are sizes, for each element's outermost atoms, however deep those lie. Each is within a sphere whose radius is about 0.4 of its atom's shortest bond, so a change in that bond at the face changes the value by that alone.", "The cut leaves half of one plane on each side, and a face that ends in a whole plane can have very different values.", "The cut breaks 20.6 Fe–Al (2.54 to 2.57 Å), 12.4 Fe–Fe (2.44 to 2.91 Å), 12.4 Fe–Si (2.44 Å) and 4.1 Al–Si (2.72 Å) bonds per nm², besides 8.2 Al–Al (2.97 Å) contacts, for the two new faces together.", "The slab's two sides differ, so its energy and stress are their means, and any pair of numbers is in the order of the terminations.", "The slab is bare and stoichiometric. A learned potential (PET-OMat) chose its cut and starting positions, from which r²SCAN relaxed it, with its middle held. A reconstruction may have been missed, and no other thickness was tried.", "The remaining notes are on the crystal's structure and ground state.", "r²SCAN puts the magnetic metals Cr, Fe and Co too low in energy beside many of their compounds, so one that has been made can seem unstable, most of all where that element is among its competing phases.", "r²SCAN can give a metal moments that are too large, or that the real one lacks, and can choose the wrong order."], "caution": "The crystal's structure or ground state is in some doubt; see the notes after the results.", "values": {"mean_surface_energy_J_per_m2": 2.15, "work_function_eV": [4.3, 4.42], "mean_tensile_surface_stress_averaged_over_directions_N_per_m": 1.5, "outer_atoms_move_out_from_slab_middle_A": [{"Fe": -0.15}, {"Fe": -0.26}], "moment_within_spheres_of_topmost_atoms_μB": [{"Fe": 2.83}, {"Fe": 3.01}], "their_moment_within_spheres_in_the_crystal_μB": [{"Fe": 2.12}, {"Fe": 2.12}]}, "structure": {"cell": {"a": 4.201, "c": 10.755}, "sites": [["Fe", "2a", 0, 0, 0], ["Fe", "8g", 0, 0.5, 0.1146], ["Al", "4e", 0, 0, 0.2475], ["Si", "2b", 0, 0, 0.5]], "relaxed_in": "r²SCAN", "starting_structure": "a calculated one from the Alexandria database", "slab": {"atoms": 96, "thickness_A": 11.7, "surface_cell": {"a": 8.4, "b": 11.55, "gamma": 90.0}}}, "ground_state": {"method": "r²SCAN", "program": "dft", "energy_above_hull_meV_per_atom": 85, "magnetic_order": "antiferromagnetic", "kind_of_order_is_decided_in_this_method": false}, "notes_on_the_results": {"notes": ["Another cut of this face gives 2.17 J/m², as the mean of its two sides.", "Another cut of this face gives 2.17 J/m².", "The remaining notes are on the crystal's structure and ground state.", "Another structure of this formula, one from Alexandria in space group I4/mmm too, with much the same sites but 3% larger in volume, lies 27 meV per atom below the crystal.", "The magnetic order is undecided, since the lowest states are too close to rank with confidence.", "Against the structure on which the magnetic orders were first compared, the lowest one's relaxation shifts atoms by up to 0.05 Å."]}, "run_times": {"this_property": ["The learned potential PET-OMat, first guess at the structure, which DFT may not use (16 atoms): 9 s on 4 vCPUs (AMD EPYC).", "The learned potential PET-OMat, screening and relaxations of candidate slabs, 4 runs: from 54 s (at most 96 atoms, 1 face) to 2.7 min (at most 96 atoms, 10 faces) on 16 vCPUs (AMD EPYC), summing to 7.3 min.", "r²SCAN relaxation in a fixed cell, 5 runs (spin-polarised, cell with vacuum): from 21 s (16 atoms, 81 k-points, 4 steps) to 15 min (96 atoms, 20 k-points, 12 steps) on 16 vCPUs (AMD EPYC), summing to 33 min.", "r²SCAN single point, 9 runs (spin-polarised): from 21 s (16 atoms, 1,183 k-points) to 9.4 min (96 atoms, 35 k-points, cell with vacuum) on 16 vCPUs (AMD EPYC), summing to 21 min.", "Together these used 17 vCPU-hours.", "These runs were for 5 cuts of its faces together."]}}